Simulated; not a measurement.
{"property": "capture of carriers at a defect's level", "host": "4H-SiC", "formula": "SiC", "space_group": "P6_3mc", "defect": "Ru on a site of Si", "symbol": "Ru_Si", "level": "(+1/0)", "lies_on": "the hexagonal site of Si", "series": ["Capture at the levels of Ru_Si in 4H-SiC", "Capture at the (+1/0) level of Ru_Si in 4H-SiC, alone and with a neighbouring defect", "Capture at the (+1/0) level of defects on a site of Si in 4H-SiC", "Capture at the (+1/0) level of Ru on a group-IV site, in several hosts"], "method": "Every value is calculated by DFT, and not measured, in our plane-wave PAW DFT code. Each is under its method's name: the screened hybrid HSE06; DD-r²SCAN, which is r²SCAN with a share of 1/ε∞ = 0.151 of unscreened exact exchange; the middle-range hybrid HISS; or plain r²SCAN, whose gap is too narrow. The cell has 160 sites, on r²SCAN's lattice, with a shifted 2×2×2 k-mesh and smooth cutoffs centred on 390 eV (HSE06 and HISS) and 450 eV (DD-r²SCAN and r²SCAN). Each charge's start came from a search of many sites, shapes and spins in r²SCAN and HSE06. HSE06 relaxed those starts. To find two states that a downhill path joins, one charge's structure is then given the other charge and relaxed. Each method relaxed both states at those spins, and followed each along the line through the minima, with closed shells kept unpolarised. Lower electronic states were searched for at both minima's structures, and not at the other points. The points take a looser SCF tolerance than the default, which moved a test's energy by under 0.2 meV. Where the carrier leaves its orbital on the defect, the difference of the two curves is extended as a straight line. Levels have Kumagai and Oba's correction (Phys. Rev. B 89, 195205), and count from that method's own band edges. The ions beyond the cell are added, as a second vibration that a point charge displaces, to the relaxation energies, Huang–Rhys factors, light, barriers and cross-sections. Cross-sections follow Alkauskas, Yan and Van de Walle (Phys. Rev. B 90, 075202), on each method's anharmonic curves. All take HSE06's electron–phonon coupling with the bands within 26 meV of the edge, uncorrected for the cell's charge, and a point charge's Sommerfeld factor at HSE06's harmonic mean mass. That analysis is by our own code. There is no spin–orbit coupling, dispersion term, vibrational entropy or narrowing of the gap by vibrations.", "lab_check": {"result": "This kind missed most of the marks that were set before it was compared with measurements. Only its levels passed. The figures are HSE06's, mostly for Si, Ge and GaN, and no gate oxide or silicon nitride was checked.", "levels": "Passed in HSE06 and DD-r²SCAN, and missed in the other two. 55 of 57 were found, and missed by 0.13 eV on average (10% of the gap), and by up to 0.67. DD-r²SCAN's missed by 0.13, HISS's by 0.18 and r²SCAN's by 0.28. Differences within a host missed by 0.14 eV, which is 90% of their mean size, though those over 0.2 eV had the right sign in 93% of pairs. The only three in oxides (Ga₂O₃ and ZnO) were all about 0.4 eV too shallow (34 to 71% of their depth). HSE06's gaps of GaN and AlN are 8% too narrow, and the other hybrids' 5 to 16% too wide. Oxides' gaps may be further off.", "relaxation_energies": "Missed. 20 were too large by 0.17 eV on average (53% of the measured mean), as an offset and not a factor, and the other hybrids' were larger still. In GaN about 0.07 eV of that comes from how the measured ones are defined. Changes within a host were good to 28%, and those over 0.1 eV had the right sign in 96% of pairs. Ten phonon energies were 37% too low, largely as they leave out the ions beyond the cell.", "light": "Missed. All 16 energies were too low, by 0.45 eV on average (17%; DD-r²SCAN's missed by 12% and HISS's by 11%) and by up to 1.3 in ZnO, though changes over 0.2 eV within a host all had the right sign. Ten widths in GaN were within 11% on average, but their order was unreliable.", "cross_sections": "Missed badly. 30 of 44 got a value. The 16 that release under three times their relaxation energy were off by a median factor of 10, and by up to 10⁵. The other 14 were off by a median factor of about 6,000, and by up to 10¹⁰ or more, nearly all too low, as were all 7 at attractive centres.", "barriers": "Missed. The cross-sections' own had a value for only 11, which missed by 0.02 eV on average, or as much as their size. Of the 16 classical barriers on the curves, 8 were under 0.1 eV, and the rest were 0.12 to 2.3 eV. So a high barrier or a small cross-section here doesn't show that the real capture is slow."}, "known_error": "A random sample, of 69 levels of 25 defects, was repeated in HSE06 in a cell about twice as large, at one k-point. In gaps over 2 eV the levels moved by 0.3% of the gap on average, the relaxation energies by 1.5% of their mean and the barriers by 5% of theirs. In narrower gaps those were 1.3%, 7% and 27%, the last mostly in a few cases. Cross-sections typically moved under twofold, but at worst by over 10⁵ (in Ge). By the later, fuller set of those repeats, about one in nine distances between the minima, and one in seven Huang–Rhys factors, moved by 10% or more. Searching 26 crossings in all coordinates changed their barriers by about 20% of their mean, and lowered 5 by over 0.1 eV. In a small cell, VASP's HSE06 repeated 172 sums of the two relaxation energies to 0.3% of their mean in the wider gaps, and to 0.5% in the narrower. In one more it ended in another electronic state, and was 55% higher. A barrier that rests on an extended curve is rough. Searching 47 defects again, with three times the random moves, found a state that was over 0.1 eV lower at 5 of their 154 stable charges (3%), all in oxides.", "definitions": "Q is the mass-weighted distance along the straight line from the higher charge's minimum (x = 0) to the lower's (x = 1). A charge's relaxation energy is its energy at the other's structure above its own minimum. Its phonon energy is from the cell's curvature along Q about that minimum, and its Huang–Rhys factor counts the phonons in its relaxation. A barrier on the curves is the least classical energy at which the two states meet, with the carrier at its band's edge. Tunnelling or a crossing off the line can make a real activation energy far lower, and a repulsive centre's field adds to it. Marcus's is (released − λ)²/4λ, for the mean relaxation energy λ, where the two are within twofold. A capture is inverted if it releases more than the final charge's relaxation energy. Light's energies are vertical ones, between the level and that band's edge. They're given where they lie in the gap and both charges keep the carrier on the defect, and don't show that it glows. A width is at half height, for a Gaussian. It takes one vibration along the line for all those in the cell, and so is narrower than they would give wherever soft and stiff ones both take part. A cross-section is for direct capture by many phonons alone, into one final structure, and is the coefficient over √(3kT/m), with the density-of-states mass. It leaves out capture through excited or hydrogen-like states, other vibrations, Auger capture and light, so a real one can be far larger. The carrier is taken to be in its band, though many oxides trap holes by themselves. A host's atom between the sites, with an empty site beside it, has sometimes just swung aside by about 1 Å, with its bonds whole. A small v is a vacancy.", "band_gap_eV": {"HSE06": 3.14, "DD-r²SCAN": 3.5, "HISS": 3.68, "r²SCAN": 2.61}, "level_above_valence_band_eV": {"HSE06": 0.71, "DD-r²SCAN": 0.88, "HISS": 0.89, "r²SCAN": 0.46}, "distance_between_the_minima_u½Å": {"HSE06": 0.5, "DD-r²SCAN": 0.5, "HISS": 0.52, "r²SCAN": 0.48}, "longest_move_of_an_atom_Å": {"HSE06": 0.04, "DD-r²SCAN": 0.04, "HISS": 0.04, "r²SCAN": 0.04}, "part_of_each_relaxation_energy_from_ions_beyond_the_cell_eV": 0.09, "states": [{"charge": 1, "net_spin_μB": 1, "structure_in_HSE06": "One Ru lies on a 4-fold site of Si, with 4 C at 1.95 to 1.97 Å.", "relaxation_energy_eV": {"HSE06": 0.24, "DD-r²SCAN": 0.24, "HISS": 0.26, "r²SCAN": 0.22}, "phonon_energy_meV": {"HSE06": 71, "DD-r²SCAN": 71, "HISS": 73, "r²SCAN": 69}, "Huang_Rhys_factor": {"HSE06": 2.9, "DD-r²SCAN": 2.9, "HISS": 3.1, "r²SCAN": 2.7}}, {"charge": 0, "net_spin_μB": 0, "structure_in_HSE06": "One Ru lies on a 4-fold site of Si, with 4 C at 1.97 to 2.00 Å.", "relaxation_energy_eV": {"HSE06": 0.24, "DD-r²SCAN": 0.24, "HISS": 0.26, "r²SCAN": 0.22}, "phonon_energy_meV": {"HSE06": 72, "DD-r²SCAN": 72, "HISS": 74, "r²SCAN": 71}, "Huang_Rhys_factor": {"HSE06": 2.9, "DD-r²SCAN": 2.9, "HISS": 3.1, "r²SCAN": 2.7}}], "electron_capture": {"reaction": "Ru_Si(+1) + e⁻ → Ru_Si(0)", "centre": "attractive", "energy_released_eV": {"HSE06": 2.43, "DD-r²SCAN": 2.62, "HISS": 2.79, "r²SCAN": 2.15}, "barrier_on_the_curves_eV": {"HSE06": "over 2.5", "DD-r²SCAN": "over 2.5", "HISS": "over 2.5", "r²SCAN": "over 2.5"}, "Marcus's_barrier_eV": {"HSE06": "over 2.5", "DD-r²SCAN": "over 2.5", "HISS": "over 2.5", "r²SCAN": "over 2.5"}, "emitted_light_eV": {"HSE06": 2.19, "DD-r²SCAN": 2.38, "HISS": 2.52, "r²SCAN": 1.92}, "its_width_at_0_K_eV": {"HSE06": 0.35, "DD-r²SCAN": 0.35, "HISS": 0.36, "r²SCAN": 0.34}, "absorbed_light_that_frees_the_carrier_eV": {"HSE06": 2.67, "DD-r²SCAN": 2.87, "HISS": 3.05, "r²SCAN": 2.37}, "doubts_on_the_cross_section": "In HSE06 the capture releases over three times its relaxation energy, where one vibration gives far too little, and other routes usually take over. An attractive centre often captures much faster through its hydrogen-like states.", "direct_multiphonon_cross_section_at_300_K_cm²": {"HSE06": "under 1e-24", "DD-r²SCAN": "under 1e-24", "HISS": "under 1e-24", "r²SCAN": "under 1e-24"}, "in_HSE06": {"coupling_eV_per_u½Å": 0.021, "coupling_taken_at": "Ru_Si(0)", "Sommerfeld_factor_at_300_K": 9.5}}, "hole_capture": {"reaction": "Ru_Si(0) + h⁺ → Ru_Si(+1)", "centre": "neutral", "energy_released_eV": {"HSE06": 0.71, "DD-r²SCAN": 0.88, "HISS": 0.89, "r²SCAN": 0.46}, "barrier_on_the_curves_eV": {"r²SCAN": 0.07}, "Marcus's_barrier_eV": {"HSE06": 0.23, "DD-r²SCAN": 0.41, "HISS": 0.38, "r²SCAN": 0.06}, "emitted_light_eV": {"HSE06": 0.47, "DD-r²SCAN": 0.64, "HISS": 0.64, "r²SCAN": 0.24}, "its_width_at_0_K_eV": {"HSE06": 0.34, "DD-r²SCAN": 0.34, "HISS": 0.36}, "absorbed_light_that_frees_the_carrier_eV": {"HSE06": 0.95, "DD-r²SCAN": 1.12, "HISS": 1.16, "r²SCAN": 0.69}, "direct_multiphonon_cross_section_at_300_K_cm²": {"HSE06": 6.8e-19, "DD-r²SCAN": 9.8e-20, "HISS": 1.2e-19, "r²SCAN": 4.5e-18}, "its_range_among_the_hybrids_in_decades": 0.8, "in_HSE06": {"coupling_eV_per_u½Å": 0.0028, "coupling_taken_at": "Ru_Si(+1)", "Sommerfeld_factor_at_300_K": 1.0, "coefficient_at_300_K_cm³_per_s": 6.3e-12, "cross_section_cm²": {"150 K": 8.5e-19, "450 K": 7.2e-19}, "its_activation_energy_near_300_K_eV": 0.0}}, "agreement_between_methods": {"the_level_lies": {"in the gap's lower half": "HSE06, DD-r²SCAN, HISS and r²SCAN"}, "the_lower_barrier_on_the_curves_is": {"the hole's": "HSE06, DD-r²SCAN, HISS and r²SCAN"}, "the_electron's_capture_is": {"inverted": "HSE06, DD-r²SCAN, HISS and r²SCAN"}, "the_hole's_capture_is": {"inverted": "HSE06, DD-r²SCAN, HISS and r²SCAN"}, "range_of_λ_among_the_hybrids_as_percent_of_its_mean": 8}, "atoms_in_HSE06": {"orbital_that_takes_the_carrier": "By Löwdin's projections at x = 0.5 and one k-point, which can make like atoms differ, it has 66% on Ru1 (mostly d), and 2% on the half of the atoms that is furthest from the defect.", "bonds_and_near_distances_that_change_most_Å_from_+1_to_0": ["Si1–C1 1.920 → 1.884", "Si4–C4 1.902 → 1.867", "Si3–C2 1.914 → 1.880", "C3–Si2 1.914 → 1.880", "C4–Ru1 1.971 → 2.002", "Si5–C4 1.897 → 1.867"], "columns": "atom | place at x = 0, in Å from the defect's middle | move to x = 1, in Å | moments at x = 0 and 1, in μB | Bader charges likewise", "nearest_atoms": ["Ru1 | 0.00 0.00 0.00 | 0.00 0.01 0.01 | 0.69 0.00 | 0.89 0.76", "C1 | 0.00 -1.85 -0.63 | 0.00 -0.01 -0.02 | 0.02 0.00 | -2.21 -2.32", "C2 | -1.58 0.94 -0.65 | -0.03 0.00 0.00 | 0.02 0.00 | -2.21 -2.32", "C3 | 1.58 0.94 -0.65 | 0.03 0.00 0.00 | 0.02 0.00 | -2.21 -2.32", "C4 | 0.00 0.01 1.97 | 0.00 0.00 0.04 | 0.03 0.00 | -2.23 -2.37", "Si1 | 0.00 -1.77 -2.54 | 0.00 -0.01 0.01 | 0.02 0.00 | 2.85 2.85", "Si2 | 3.11 -0.01 0.03 | 0.00 0.01 -0.01 | 0.02 0.00 | 2.84 2.84", "Si3 | -3.11 -0.01 0.02 | 0.00 0.01 -0.01 | 0.02 0.00 | 2.84 2.84", "Si4 | 0.00 -1.81 2.55 | 0.00 0.03 0.00 | 0.02 0.00 | 2.86 2.86", "Si5 | 1.57 0.91 2.55 | -0.02 0.00 0.00 | 0.01 0.00 | 2.86 2.86"]}, "curves_in_HSE06": {"columns": "x | Q in u½Å | the cell's energy in eV above its own minimum, of Ru_Si(+1) | of Ru_Si(0). Brackets mark a point that the curve leaves out, as one charge's electrons are changing their state there or before it, and a dash one that wasn't obtained.", "points": ["-4.23 | -2.12 | 2.596 | 3.983", "-3.08 | -1.55 | 1.396 | 2.474", "-2.01 | -1.01 | 0.597 | 1.362", "-0.96 | -0.48 | 0.139 | 0.589", "0.00 | 0.00 | 0.000 | 0.155", "0.25 | 0.13 | 0.009 | 0.088", "0.50 | 0.25 | 0.038 | 0.039", "0.75 | 0.38 | 0.085 | 0.010", "1.00 | 0.50 | 0.152 | 0.000", "1.95 | 0.98 | 0.579 | 0.143", "2.94 | 1.47 | (1.255) | 0.605", "3.93 | 1.97 | – | 1.406", "4.96 | 2.49 | – | 2.606"]}, "host_crystal": {"primitive_cell_Å": ["3.0779 0.0000 0.0000", "-1.5390 2.6655 0.0000", "0.0000 0.0000 10.0772"], "supercell_matrix": [[0, 4, 0], [2, -1, -1], [-5, -2, 0]], "nearest_image_Å": 12.3, "means_over_directions_in_r²SCAN": {"optical_permittivity": 6.64, "static_permittivity": 10.0, "mean_longitudinal_optical_phonon_meV": 121}, "masses_of_one_band_and_valley_in_HSE06": {"electron": {"density_of_states": 0.35, "harmonic_mean": 0.34}, "hole": {"density_of_states": 1.6, "harmonic_mean": 0.68}}}, "run_times": ["HSE06 relaxation and search for lower electronic states in our DFT code, 3 runs (160 atoms): 27 to 36 s each on one H100.", "HSE06 in our DFT code: both charges' relaxations, the points of both curves, and the searches for lower electronic states (160 atoms): 211 s on one H100.", "HSE06 relaxation of the perfect supercell, and band edges in the primitive cell, in our DFT code (160 atoms): 12 s on one H200.", "HSE06 electron–phonon couplings with the band edges in our DFT code (160 atoms): 136 s on one H100.", "DD-r²SCAN in our DFT code: both charges' relaxations, the points of both curves, and the searches for lower electronic states (160 atoms): 306 s on one H100.", "DD-r²SCAN relaxation of the perfect supercell, and band edges in the primitive cell, in our DFT code (160 atoms): 13 s on one H200.", "HISS in our DFT code: both charges' relaxations, the points of both curves, and the searches for lower electronic states (160 atoms): 299 s on one H100.", "HISS relaxation of the perfect supercell, and band edges in the primitive cell, in our DFT code (160 atoms): 33 s on one H200.", "r²SCAN in our DFT code: both charges' relaxations, the points of both curves, and the searches for lower electronic states (160 atoms): 933 s on 32 vCPUs (Intel Xeon).", "r²SCAN relaxation of the perfect supercell, and band edges in the primitive cell, in our DFT code (160 atoms): 23 s on 32 vCPUs (AMD EPYC)."]}